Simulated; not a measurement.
{"formula": "C12H22Br2MgN10O6", "space_group": "P-1", "property": "relaxed structure and formation energy", "method": {"name": "r²SCAN+rVV10", "program": "dft", "known_error": "On molecular and organic crystals with hydrogen in our tests, none with a Hubbard U, it put 14 formation energies 0.1 eV per atom below their measured enthalpies, and made volumes 5% too small, on average. Its competing phases and elements may have used any of our builds. Put on one zero, their energies agreed within 0.13 meV per atom in nine of ten, but about one magnetic run in fifty ended in another state."}, "notes": ["The hull is built from a list of measured and predicted phases of these elements, in the same method. Most of those were relaxed by a learned potential and then loosely by DFT, which in a few left the potential's cell as it was.", "The formation energy leaves out zero-point energy, which matters with so much hydrogen, and in our tests those of compounds rich in N–H bonds lay 0.06 to 0.19 eV per atom below their measured enthalpies.", "The cohesive energy is relative to free atoms, and not to free molecules.", "An organic compound can lie far above the hull and still keep, since its bonds change only over high barriers.", "The groups are judged by their atoms' distances, and leave out bonds to metals.", "A label such as C1 counts that element's sites, in the structure's order.", "The formation energy is relative to hcp Mg, graphite, O₂ molecules, N₂ molecules, H₂ molecules and solid Br₂.", "Our list of phases has no other structure of this formula, so none was compared.", "In a crystal of molecules, the gap in r²SCAN+rVV10 was typically 35 to 45% narrower than by G₀W₀ in our tests."], "structure": {"cell": {"a": 6.992, "b": 8.783, "c": 9.418, "alpha": 94.17, "beta": 90.18, "gamma": 111.11}, "sites": [["Mg", "1a", 0, 0, 0], ["C", "2i", 0.1915, 0.4764, 0.3265], ["C", "2i", 0.2423, 0.5097, 0.47], ["C", "2i", 0.3337, 0.0815, 0.5329], ["C", "2i", 0.3983, 0.6545, 0.5167], ["C", "2i", 0.4494, 0.7254, 0.276], ["C", "2i", 0.4951, 0.2348, 0.5806], ["O", "2i", 0.0549, 0.1845, 0.8653], ["O", "2i", 0.2318, 0.9424, 0.9019], ["O", "2i", 0.2174, 0.1641, 0.1454], ["N", "2i", 0.1018, 0.8449, 0.5319], ["N", "2i", 0.1177, 0.8913, 0.4019], ["N", "2i", 0.2369, 0.9622, 0.6167], ["N", "2i", 0.2626, 0.0395, 0.3985], ["N", "2i", 0.2965, 0.585, 0.2357], ["H", "2i", 0.0039, 0.1714, 0.7651], ["H", "2i", 0.0719, 0.3667, 0.2815], ["H", "2i", 0.1232, 0.3016, 0.8888], ["H", "2i", 0.1582, 0.4222, 0.5434], ["H", "2i", 0.2353, 0.9449, 0.7962], ["H", "2i", 0.2515, 0.8416, 0.921], ["H", "2i", 0.2433, 0.126, 0.2376], ["H", "2i", 0.2634, 0.5609, 0.1269], ["H", "2i", 0.3531, 0.2255, 0.112], ["H", "2i", 0.4359, 0.6825, 0.6296], ["H", "2i", 0.4776, 0.1979, 0.8081], ["Br", "2i", 0.2919, 0.584, 0.8932]], "relaxed_in": "r²SCAN+rVV10", "before_relaxation": {"source": "a measured one from the Crystallography Open Database", "space_group": "P-1", "cell": {"a": 7.344, "b": 8.779, "c": 9.586, "alpha": 94.04, "beta": 90.94, "gamma": 111.75}, "sites": [["Mg", "1a", 0, 0, 0], ["C", "2i", 0.2, 0.4766, 0.3232], ["C", "2i", 0.2402, 0.5073, 0.4639], ["C", "2i", 0.3361, 0.0865, 0.526], ["C", "2i", 0.3927, 0.6506, 0.5142], ["C", "2i", 0.4573, 0.7234, 0.2822], ["C", "2i", 0.4962, 0.2388, 0.5771], ["O", "2i", 0.0507, 0.1851, 0.8697], ["O", "2i", 0.1877, 0.9214, 0.8845], ["O", "2i", 0.2366, 0.1529, 0.1308], ["N", "2i", 0.1053, 0.8521, 0.52], ["N", "2i", 0.1284, 0.8991, 0.3924], ["N", "2i", 0.2363, 0.9682, 0.6068], ["N", "2i", 0.2734, 0.0472, 0.3927], ["N", "2i", 0.3077, 0.5847, 0.2374], ["H", "2i", 0.0117, 0.1602, 0.7829], ["H", "2i", 0.0983, 0.3812, 0.2873], ["H", "2i", 0.1098, 0.2777, 0.878], ["H", "2i", 0.1665, 0.4332, 0.5253], ["H", "2i", 0.197, 0.9394, 0.787], ["H", "2i", 0.224, 0.8415, 0.9166], ["H", "2i", 0.2547, 0.1326, 0.2094], ["H", "2i", 0.2798, 0.5642, 0.1489], ["H", "2i", 0.3194, 0.2533, 0.1151], ["H", "2i", 0.4208, 0.673, 0.6101], ["H", "2i", 0.4704, 0.2059, 0.782], ["Br", "2i", 0.2952, 0.5863, 0.8995]]}}, "values": {"formation_energy_eV_per_atom": -0.433, "energy_above_hull_meV_per_atom": 198, "cohesive_energy_eV_per_atom": 4.47, "band_gap_eV": 3.06, "gap_is_direct": false, "least_direct_gap_eV": 3.08, "density_g_per_cm3": 1.81, "volume_Å3_per_atom": 10.15, "magnetic_order": "none", "covalent_groups_of_non_metals_per_formula_unit": {"C6H5N5": 2, "H2O": 6}, "dimensions_of_bonding": 0, "is_polar": false, "nearest_neighbours_Å": {"O–H": 0.97, "N–H": 1.04, "C–H": 1.08, "N–N": 1.31, "C–N": 1.33, "C–C": 1.38, "Mg–O": 2.06, "H–Br": 2.23}, "neighbours": {"Mg": "6 O (2 at 2.06, 2 at 2.07 and 2 at 2.09 Å) [MgO₆ octahedron]", "C1 and C5": "1 H at 1.08 Å, 1 N at 1.34 Å and 1 C at 1.38 to 1.39 Å (N–C–C 119 to 120°)", "C2 and C4": "1 H at 1.08 Å and 2 C at 1.38 to 1.40 Å (C–C–C 119 to 120°)", "C3": "2 N at 1.33 and 1.34 Å and 1 C at 1.45 Å", "C6": "3 C (1 at 1.39, 1 at 1.40 and 1 at 1.45 Å)", "O1, O2 and O3": "2 H at 0.97 to 1.00 Å (105 to 106° apart) and 1 Mg at 2.06 to 2.09 Å", "N1 and N2": "2 N at 1.31 to 1.33 Å (109 to 110° apart)", "N3 and N4": "1 N at 1.33 Å and 1 C at 1.33 to 1.34 Å (N–N–C 105 to 106°)", "N5": "1 H at 1.04 Å and 2 C at 1.34 Å (C–N–C 124°)", "H1 and H5": "1 O at 0.99 to 1.00 Å, facing 1 N at 1.71 to 1.74 Å (O–H···N 168 to 176°)", "H2, H4, H10 and H11": "1 C at 1.08 Å", "H3, H6 and H9": "1 O at 0.97 Å, facing 1 Br at 2.33 to 2.45 Å (O–H···Br 162 to 168°)", "H7": "1 O at 0.99 Å, facing 1 N at 1.77 Å (O–H···N 174°)", "H8": "1 N at 1.04 Å, facing 1 Br at 2.23 Å (N–H···Br 160°)", "Br": "1 H at 2.23 Å"}, "lowest_mixture_of_other_formulas": [{"formula": "NH4CH2O2N", "space_group": "Ibam", "share_of_atoms": 0.311, "formation_energy_eV_per_atom": -0.731, "structure_is_from": "the Materials Project"}, {"formula": "C3H6N6", "space_group": "P2_1/c", "share_of_atoms": 0.236, "formation_energy_eV_per_atom": -0.23}, {"formula": "NH4Br", "space_group": "P-43m", "share_of_atoms": 0.226, "formation_energy_eV_per_atom": -0.6, "structure_is_from": "the Materials Project"}, {"formula": "C", "share_of_atoms": 0.132}, {"formula": "MgCO3", "space_group": "R-3c", "share_of_atoms": 0.094, "formation_energy_eV_per_atom": -2.26, "structure_is_from": "the Materials Project"}], "energy_above_that_mixture_meV_per_atom": 198}, "measured": ["The calculation began from the structure of COD 2228754 (Dai and Chen, Acta Crystallographica E, 2011, doi:10.1107/S1600536810052992)."], "notes_on_the_results": {"notes": ["DFT reaches this structure both by itself and after a learned potential has taken the relaxation's first steps. No distortion of lower symmetry was looked for, except any that an order of spins or orbitals brings, so the crystal may be unstable against one.", "Its volume ends 6% smaller than in the measured structure from which it began. The calculation leaves out thermal and zero-point expansion.", "The strongest bonds, judged by their lengths, form separate MgO₆H₁₂ and C₆H₅N₅ groups and single Br atoms, and the shortest contact between those is N–H at 1.71 Å. Between atoms other than H it is O–N at 2.70 Å.", "No moments survive from a start with parallel spins.", "The band gap is indirect, from the zone-boundary point k = (0.5, −0.5, 0.5) to the zone-boundary point k = (0, 0.5, −0.5). The least direct gap lies at the zone-boundary point k = (0.5, −0.5, 0.5). Here k is in the reciprocal axes of the conventional cell."]}, "run_times": {"relaxation_and_ground_state": ["The learned potential PET-MAD, first guess at the structure, which DFT may not use (53 atoms): 79 s on 4 vCPUs (AMD EPYC).", "r²SCAN+rVV10 single point, 2 runs (53 atoms, spin-polarised): 11 s (18 k-points) and 15 s (3×3×3 k-mesh) on 16 vCPUs (AMD EPYC).", "r²SCAN+rVV10 relaxation, 5 runs (53 atoms): from 17 s (12 k-points, 8 steps) to 26 s (18 k-points, 12 steps) on 16 vCPUs, summing to 1.7 min.", "r²SCAN+rVV10 single point with band energies, 3 runs (53 atoms, 24 k-points): from 11 s (bands at 15 k-points) to 26 s (bands at 106 k-points) on 16 vCPUs, summing to 57 s.", "Together these used 55 vCPU-minutes."]}}